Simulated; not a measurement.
{"formula": "Ba2V4Te3O18", "space_group": "C2/c", "property": "the gap in a hybrid made for molecules, with unscreened exchange at long range", "method": {"name": "a long-range corrected hybrid, starting from the crystal as relaxed in r²SCAN", "program": "dft", "settings": {"hybrid": "CAM-B3LYP"}, "run_in": "CAM-B3LYP", "as_run": ["The DFT code calculated the crystal as relaxed in r²SCAN, with no atom moved, in CAM-B3LYP, which has 19% exact exchange at short range and 65% at long range, with parameters fitted to molecules."], "in_general": "CAM-B3LYP (Yanai et al., 2004) and LC-ωPBE (Vydrov and Scuseria, 2006) lack a crystal's screening. Spin–orbit coupling and zero-point motion are left out. Allowing for those, in our tests CAM-B3LYP's gaps were 1 to 3 eV too wide in semiconductors and main-group oxides, and LC-ωPBE's 4 to 5, reaching 5 and 7 with partly filled d shells. CAM-B3LYP was within about 1 eV in alkali halides and alkaline-earth fluorides. The DFT code gives the levels and the moments. Our own scripts find the band edges, taking levels between the k-mesh's points from a like hybrid of shorter range."}, "notes": ["The DFT code calculated the crystal as relaxed in r²SCAN, with no atom moved, in CAM-B3LYP, which has 19% exact exchange at short range and 65% at long range, with parameters fitted to molecules."], "structure": {"cell": {"a": 19.897, "b": 5.672, "c": 14.824, "beta": 99.09}, "sites": [["Ba", "8f", 0.1648, 0.0761, 0.2937], ["V", "8f", 0.0169, 0.1014, 0.101], ["V", "8f", 0.2264, 0.0269, 0.0881], ["Te", "4e", 0, 0.635, 0.25], ["Te", "8f", 0.1102, 0.3965, 0.9681], ["O", "8f", 0.0264, 0.1814, 0.9822], ["O", "8f", 0.0442, 0.1438, 0.6848], ["O", "8f", 0.054, 0.2205, 0.3764], ["O", "8f", 0.0793, 0.278, 0.1483], ["O", "8f", 0.0909, 0.3157, 0.843], ["O", "8f", 0.167, 0.1209, 0.9872], ["O", "8f", 0.1962, 0.1863, 0.6443], ["O", "8f", 0.1942, 0.4258, 0.4359], ["O", "8f", 0.2371, 0.252, 0.1593]], "relaxed_in": "r²SCAN", "starting_structure": "a measured one from the Crystallography Open Database"}, "values": {"band_gap_by_CAM-B3LYP_in_eV": 7.24}, "notes_on_the_results": {"notes": ["Band gap (CAM-B3LYP): 7.24 eV, indirect, from the zone-boundary point k = (0.5, 0.5, 0) to a point near k = (0, 0.14, 0). The least direct gap is 7.29 eV, at the zone-boundary point k = (0.5, 0.5, 0). r²SCAN's own gap is 3.20 eV, and its least direct gap is 3.23 eV. Here k is in the reciprocal axes of the conventional cell."]}, "run_times": {"this_calculation": ["CAM-B3LYP single point (54 atoms, 10 k-points): 3.8 min on 32 vCPUs (AMD EPYC).", "The DFT code, double-range-separated hybrid single point with band energies (54 atoms, 10 k-points, bands at 5 k-points): 4.6 min on 32 vCPUs (AMD EPYC).", "Together these used 4.5 vCPU-hours."]}}